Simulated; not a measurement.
{"formula": "Ba(ClO3)2·H2O", "space_group": "C2/c", "property": "lattice thermal conductivity", "of": {"temperature_K": 300}, "method": {"name": "the phonons' Boltzmann equation with three-phonon, four-phonon and isotope scattering, and wave-like tunnelling between branches, on forces from r²SCAN", "program": "The DFT code, phono3py 4.13 and FourPhonon 1.3, with our own scripts for the force constants", "known_error": "In our tests near 300 K, some in PBEsol, crystals that were too anharmonic for this method or had imaginary modes came out at 0.3 to 4 times the measured value."}, "notes": ["An element's sites are numbered in the order in which the structure lists them.", "Wavevectors q are in the reciprocal axes of the conventional cell.", "The remaining notes are on the crystal's structure and ground state.", "The gap in r²SCAN is typically 20 to 30% too narrow, by our tests."], "caution": "Some of these results are doubtful; see the notes after them.", "structure": {"cell": {"a": 12.572, "b": 7.858, "c": 8.922, "beta": 131.6}, "sites": [["Ba", "4e", 0, 0.1441, 0.25], ["H", "8f", 0.0419, 0.2715, 0.8651], ["Cl", "8f", 0.1953, 0.4755, 0.6928], ["O", "4e", 0, 0.8008, 0.25], ["O", "8f", 0.1153, 0.3605, 0.1191], ["O", "8f", 0.1523, 0.0174, 0.6364], ["O", "8f", 0.191, 0.4106, 0.5306]], "relaxed_in": "r²SCAN", "starting_structure": "a measured one from the Crystallography Open Database"}, "values": {"conductivity_W_per_m_K": null}, "ground_state": {"method": "r²SCAN", "program": "dft", "energy_above_hull_meV_per_atom": 97, "magnetic_order": "none"}, "notes_on_the_results": {"notes": ["The conductivity isn't settled, since the calculation gives its phonons a mean width of 49.5% of their frequencies, counting none as over 100%, which is too wide for the method, whose limit is 8%. That width may be the method's error, since the crystal has stiff bonds, with phonons up to 3728 cm⁻¹, and where such bonds swing, as in a molecular ion, this method can overstate four-phonon scattering. Without four-phonon scattering, whose calculated rates are unsure once they are so high, the mean width would be 3.6%. The fitted force constants give no imaginary phonon.", "The solution itself came to 1.15 W/(m K), as a mean over directions. That and the figures below may be far off, and count as no values. In our tests, crystals that were too anharmonic mostly came out at 0.4 to 0.9 times their measured conductivities, but CuI at 4 times. The force constants were fitted to the forces in 70 randomly displaced supercells, with Born charges found by perturbation theory with r²SCAN.", "By direction, the solution came to 0.59 W/(m K) along a, 1.10 along b and 1.34 along c, and its principal values are 0.58, 1.10 and 1.79. The lowest lies 4° from a.", "The heat capacity is 2.03 MJ/(m³ K). In displacements as large as classical thermal motion's, the cubic forces are 16% of the harmonic ones. The strongest bonds set that figure, which says little of a loosely held atom. Over all the modes, most of which carry little heat, the phonons' widths are on average 49.5% of their frequencies, and would be 3.6% without four-phonon scattering. Four-phonon collisions make 79% of the scattering of those that carry the heat.", "Half of the heat is carried by phonons below 75 cm⁻¹, and nine tenths below 177, in a spectrum that reaches 3728 and whose widest gap runs from 1615 to 3637. Half is carried by free paths of over 0.29 nm, in modes that hold 2.3% of the heat capacity. Half is carried by phonons that are faster than 1.6 km/s, and half by those that live longer than 0.29 ps. These medians follow whichever modes still carry the heat, so more scattering can raise them. Those figures are of the mean over directions. In the worst one, half of the heat is carried by modes that hold 0.78% of the heat capacity, and the carriers' velocities have a median component that way of 1.2 km/s, and their lifetimes a median of 0.34 ps. In the best, those are 0.85%, 1.3 km/s and 0.29 ps.", "By frequency, in steps of 100 cm⁻¹ from zero, the shares of the heat are 60, 32, 1, 0, 0, 0, 0, 0, 0 and 5%, with 2% above 1000. By branch, counted from the lowest at each wavevector, the first 6 carry 15, 21, 11, 2, 0 and 1%, and the other 66 together 50%.", "These are the 8 modes with the largest shares of the heat on this mesh of 210 wavevectors, each with its number of equivalent wavevectors, its frequency, speed and lifetime, and their joint share: branch 2 at q = (1/3, 0, 0), ×2, 29 cm⁻¹, 2.4 km/s, 2.7 ps, 8.0%; branch 2 at q = (0, 0, 1/5), ×2, 25 cm⁻¹, 2.5 km/s, 1.6 ps, 5.7%; branch 1 at q = (1/3, 0, −1/5), ×2, 19 cm⁻¹, 2.2 km/s, 1.3 ps, 3.5%; branch 3 at q = (1/3, 0, −1/5), ×2, 35 cm⁻¹, 3.5 km/s, 0.46 ps, 3.1%; branch 3 at q = (0, 1/7, 0), ×2, 22 cm⁻¹, 3.6 km/s, 0.80 ps, 3.1%; branch 3 at q = (0, 2/7, 0), ×2, 43 cm⁻¹, 3.2 km/s, 0.69 ps, 2.1%; branch 1 at q = (1/3, 1/7, −1/5), ×4, 18 cm⁻¹, 1.7 km/s, 0.72 ps, 1.7%; branch 1 at q = (1/3, 0, 0), ×2, 23 cm⁻¹, 2.0 km/s, 0.58 ps, 1.3%. The modes nearest Γ also stand for the longer waves that the mesh misses, so their shares, and those of the lowest frequencies, depend on the mesh. The four-phonon rates are sampled at random, so the lifetime and share of a mode that is scattered mostly that way can be far off.", "It would be 55% higher without four-phonon scattering, the same with one isotope of each element, and the same by relaxation times, which treat every collision as resisting the flow. Tunnelling between modes gives 96% of it, or 1.1 W/(m K), which is left out of the shares of the heat above. In grains of 100 nm, whose walls scatter every phonon, it is 1.15 W/(m K), or 100% as much. That includes 1.1 W/(m K) of tunnelling, which was calculated again with the walls' scattering added to the modes' widths. Of the heat in those grains, tunnelling aside, half is carried below 79 cm⁻¹ and nine tenths below 178, and the lowest three branches carry 47%. With tunnelling, the conductivity within such a grain is 0.59 W/(m K) along a, 1.10 along b and 1.34 along c. Tunnelling isn't calculated again for the mean values without four-phonon scattering and with one isotope of each element, but is held at 1.1 W/(m K).", "By the fitted force constants, the lowest optical mode at Γ is 48 cm⁻¹, with 81% of its kinetic energy on O (59% on O1 and 16% on O3); and the lowest mode of the waves that double the cell, at q = (1/2, 1/2, 1/2), is 36 cm⁻¹, with 48% of its kinetic energy on Ba, 36% on O (11% on O1 and 10% on O4) and 15% on Cl. Under 40 cm⁻¹ the fit can be off by tens of cm⁻¹, and can hide a weak instability. A mode can be low because its atoms are heavy, so these shares needn't show which atom is held most loosely.", "At 300 K its phonons are strongly damped. Heat then also shifts their frequencies, which is left out, and can change the value by a third or more. The widths and the four-phonon share may be too high, and the conductivity too low, since the crystal has stiff bonds, with phonons up to 3728 cm⁻¹, and where such bonds swing, as in a molecular ion, this method can overstate four-phonon scattering. Hydrogen's zero-point motion is large, and its effect on the force constants is left out. In our test, r²SCAN gave LiH 1.5 times its measured conductivity, and NaH 3 times a pressed pellet's.", "A separate calculation of its harmonic spectrum, by frozen waves, found no imaginary mode at its own wavevectors."]}, "run_times": {"this_property": ["Drawing of randomly displaced supercells: 3 s on 4 vCPUs (AMD EPYC).", "r²SCAN single point, 62 runs: from 4 s (96 atoms, 2 k-points) to 21 s (120 atoms, 6 k-points) on 16 vCPUs, summing to 9.8 min.", "r²SCAN single point, 12 runs: from 16 s (72 atoms, 2 k-points) to 25 s (120 atoms, 1 k-point) on 4 vCPUs (AMD EPYC), summing to 4.0 min.", "r²SCAN DFPT permittivity and Born charges with their ground state (24 atoms, 3×3×3 k-mesh, further k-points of its own for the field's response): 13 s on 16 vCPUs (AMD EPYC).", "phono3py and FourPhonon, phonon Boltzmann transport with three-phonon scattering and randomly sampled four-phonon processes, after a fit of force constants to given forces (24 atoms, 210 three-phonon q-points): 5.3 min on 16 vCPUs (AMD EPYC).", "Together these used 4.4 vCPU-hours."]}}